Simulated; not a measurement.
{"formula": "Sc6As3Se2S", "space_group": "C2/m", "property": "optical response and colour of a metal", "method": {"name": "r²SCAN", "program": "dft", "known_error": "In our tests on 21 metals, its reflectance near 633 nm missed the measured one by 4 percentage points in the median, but by 19 to 28 in copper, TiN and AuAl₂, and in an earlier test by 38 in VN."}, "notes": ["The spectrum is that of independent particles, without local fields or spin–orbit coupling. The free electrons' damping isn't calculated, but taken as 0.1 eV. The transitions between bands are smeared by 0.1 eV, and their lifetimes, which would smooth peaks and dips, are left out.", "A reflectance is a flat surface's at normal incidence, and the colour is that of its mirror reflection in daylight. They and ε are means over polarisations. The film is free-standing and has that mean ε, and the sunlight is AM1.5G. The sphere is far smaller than the wavelength, and a value for a range is a mean over photon energy.", "The lowest plasmon is taken as the first energy at which ε₁ rises through zero with an ε₂ under 2, or under 5 if that zero is sharp. The strongest peak of energy loss can lie far higher."], "values": {"unscreened_plasma_energy_of_free_electrons_eV": 4.34, "least_unscreened_plasma_energy_over_polarisations_eV": 3.98, "polarisation_of_plasmon_and_onset": "in the direction in which the crystal conducts best", "lowest_plasmon_eV": 1.41, "interband_onset_eV": null, "width_of_clear_window_above_plasmon_eV": 0.0, "reflectance_percent": {"450 nm": 33, "550 nm": 28, "633 nm": 25, "650 nm": 24}, "permittivity_at_633_nm": {"ε1": 5.8, "ε2": 5.1}, "interband_ε2": {"0.5 eV": 8.3, "0.75 eV": 3.3, "1 eV": 2.1, "1.25 eV": 1.5, "1.5 eV": 2.3, "2 eV": 5.0, "3 eV": 7.9, "5 eV": 9.0}, "colour_CIELAB": {"L*": 60, "a*": -1, "b*": -6, "C*": 6}, "sunlight_absorbed_by_an_opaque_piece_percent": 57, "daylight_through_a_10_nm_film_percent": 54, "width_of_hyperbolic_range_eV": 0.0, "absorption_of_a_small_sphere_in_water_um2_per_um3": {"400 to 700 nm": 12, "700 to 1350 nm": 18}, "mean_interband_ε2_from_800_to_2500_nm": 2.9}, "structure": {"cell": {"a": 16.755, "b": 3.836, "c": 7.693, "beta": 103.33}, "sites": [["Sc", "4i", 0.163, 0, 0.0919], ["Sc", "4i", 0.1651, 0, 0.5739], ["Sc", "4i", 0.4966, 0, 0.7474], ["As", "2a", 0, 0, 0], ["As", "4i", 0.3321, 0, 0.6653], ["Se", "4i", 0.3337, 0, 0.1663], ["S", "2c", 0, 0, 0.5]], "relaxed_in": "r²SCAN", "starting_structure": "a calculated one from the Alexandria database"}, "ground_state": {"method": "r²SCAN", "program": "dft", "energy_above_hull_meV_per_atom": 13, "magnetic_order": "none"}, "notes_on_the_results": {"notes": ["The free electrons' plasma energy is 4.34 eV (4.6 perpendicular to the bc plane, 4.4 along b and 4.0 along c). The plasmon is given for light polarised in the direction in which the crystal conducts best. With the transitions between bands, the lowest plasmon lies at 1.41 eV, where that polarisation's ε₁ rises through zero and ε₂, with the free electrons' part, is 2.4. With such a loss a zero counts only if its width is under a fifth of its energy, and this one's width is 0.23 eV, which depends on the assumed damping.", "Up to 8 eV, the mean ε₂ of the transitions between bands has a local peak of 9.2 at 5.1 eV. For light polarised in the direction in which the crystal conducts best, the ε₂ of the transitions between bands is already over 1 at 0.3 eV, the lowest energy that is looked at, so no onset is given. It is over 1 at the plasmon, so no clear window, in which it would stay under 1, opens there.", "Between 0.5 and 5 eV, a small sphere of it in water absorbs with its most prominent peak at 1.28 eV, where its cross-section for each volume is 61 μm² per μm³ and ε is −3.6 + 1.9i for the polarisation that absorbs most. The sphere's plasmon needs ε₁ near −3.5 and a small ε₂.", "From 5.59 eV to 6.79 eV, ε₁ is negative for one polarisation and positive for another, and that is the widest of several such stretches. But to count as hyperbolic it has to be larger in size than ε₂ in both, and no such range is 0.05 eV wide. Within that stretch it comes nearest at 5.97 eV, where ε is −0.82 + 7.1i at 48° from a and 0.82 + 7.0i at 34° from c."]}, "run_times": {"this_property": ["r²SCAN single point with independent-particle optics (12 atoms, 288 k-points, 144-point k-mesh for the optics, 176 bands, k·p interpolation between the k-points): 68 s on 16 vCPUs (AMD EPYC)."]}}